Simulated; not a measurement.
{"material": "P6/mmm AlB₂(10-11) on Pm-3m CuAu₃(100)", "family": "joints between two conductors", "design": {"substrate": "CuAu3", "film": "AlB2", "fit": 1}, "method": "One abrupt interface between two stoichiometric slabs in vacuum, at 0 K, with the film strained to the substrate. Indices are on the axes of each space group's standard setting. Each crystal was relaxed beforehand in r²SCAN+rVV10 in VASP. The learned potential PET-MAD ranked its faces and endings, and with D3 chose the arrangement, and but for magnetic metals and some other magnets set the film's thinning and inner displacements and each slab's far face, which DFT holds as they are. r²SCAN+rVV10 in our DFT code (PAW, 480 eV, dipole correction) relaxed up to 6 Å on each side of the interface, and the same atoms of each slab alone, for up to three pairs of endings. The values are those of the pair with the highest work of separation less the cost of its two cuts, which is the potential's less what the bare slabs gain in DFT.", "check_against_measurements": {"summary": "The works were compared with published values for 30 pairs. The 6 pairs of solid elements, whose values rest on estimated surface energies, were 0.27 J/m² off (root mean square), but the 24 of a metal on a carbide, nitride or boride, mostly measured as liquid drops and then raised by 28% (the median by which the solid metals' calculated surface energies exceed their liquids' measured surface tensions), were 1.3 J/m² too high on average, and their differences hardly beat predicting none (1.15 against 1.26 J/m²). The work functions of 41 faces, nearly all of elements, were 0.31 eV off, and 0.11 eV too low on average. Works between other compounds, and the distance, are unchecked. About a fifth of the library was added after this comparison: most of its magnets, ordered alloys and semimetals, every crystal of over 24 atoms, and those with Pr, Nd or a noble gas.", "properties": {"work of separation": {"bar": "missed, with an error in a change of 1.18 J/m², against a bar of 0.45 and 1.44 for predicting no change", "least_change_taken_as_resolved": "1.45 J/m²"}, "contact potential": {"bar": "missed, with an error in a change of 0.41 eV, against a bar of 0.30 and 0.82 for predicting no change", "least_change_taken_as_resolved": "0.45 eV"}}}, "warnings": ["Nothing tests how far the two crystals would react in time, or whether this interface could be grown. Other faces, endings or oxygen contents can give very different values."], "substrate": {"formula": "CuAu3", "space_group": "Pm-3m", "lattice_lengths_A": [3.999, 3.999, 3.999], "face": "(100)", "cells_in_the_ending": 1, "outer_planes_before_relaxing": "CuAu, Au₂ at 2.0 Å", "on_the_relaxed_bare_face": "each element's outermost atom lies at a depth of 0.0 Å for Au and 0.2 Å for Cu", "bare_work_function_eV": 4.99}, "film": {"formula": "AlB2", "space_group": "P6/mmm", "lattice_lengths_A": [2.988, 2.988, 3.265], "face": "(10-11)", "cells_in_the_ending": 1, "outer_planes_before_relaxing": "B, Al at 0.3 Å, B at 0.7 Å, B at 2.0 Å", "on_the_relaxed_bare_face": "each element's outermost atom lies at a depth of 0.0 Å for B and 0.0 Å for Al", "note": "The lattice lengths are the unstrained crystal's, and the bare levels the strained film's.", "bare_work_function_eV": 4.51}, "fit": "9 cells of AlB₂(10-11) on 7 of CuAu₃(100), with [1-210] along [012], in 111.9 Å² and 246 atoms; the film is strained by +1.2% and −1.2% in the plane and +0.1% along its normal", "values": {"work_of_separation_J_per_m2": 2.73, "shortest_distance_across_A": 2.11, "contact_potential_eV": -0.48}, "standard_errors": {}, "definitions": {"work_of_separation_J_per_m2": "The energy to part the interface into two relaxed slabs, with the film still strained.", "shortest_distance_across_A": "The shortest distance between an atom of the substrate and one of the film.", "contact_potential_eV": "The film's work function less the substrate's, on the bare faces that join."}, "search": ["the learned potential PET-MAD, with D3's dispersion, relaxed 32 placings of 2 pairs of endings, and has a work of separation of 3.15 J/m² for this one", "CuAu₃ ends, before relaxing and in one cell of its face, in CuAu, Au₂ at 2.0 Å", "AlB₂ ends, before relaxing and in one cell of its face, in B, Al at 0.3 Å, B at 0.7 Å, B at 2.0 Å"], "other_endings": ["in the same DFT with CuAu₃ ending in Au₂, CuAu at 2.0 Å, which ranks 0.41 J/m² behind: contact potential −0.58 eV and work of separation 2.33 J/m², with a bare work function of 5.09 eV for CuAu₃ and B–Au nearest across (its joined cell's furthest atom, of Al, moved 0.60 Å)"], "bonding": "shortest distance across 2.11 Å (B–Cu, the film's atom first); contacts within 1.17 times their covalent radii and 0.7 Å of both atoms' shortest: B–Cu 6.3 per nm² at 2.11–2.37 Å, B–Au 5.4 per nm² at 2.14–2.43 Å, Al–Au 10.7 per nm² at 2.45–2.73 Å, Al–Cu 8.9 per nm² at 2.49–2.69 Å", "structure": {"cell_A": [[3.999, 7.998, 0.0], [-11.996, 3.999, 0.0], [0.0, 0.0, 35.84]], "symbols": "Au Au Cu Au Au Au Cu Au Au Au Cu Au Au Au Cu Au Au Au Cu Au Au Au Cu Au Au Au Cu Au Au Au Cu Au Au Au Cu Au Au Au Cu Au Au Au Cu Au Au Au Cu Au Au Au Cu Au Au Au Cu Au Au Au Cu Au Au Au Cu Au Au Au Cu Au Au Au Cu Au Au Au Cu Au Au Au Cu Au Au Au Cu Au B Al B B Al B B Al B B Al B B Al B B Al B B Al B B Al B B Al B B Al B B Al B B Al B B Al B B Al B B Al B B Al B B Al B B Al B B Al B B Al B B Al B B Al B B Al B B Al B B Al B B Al B B Al B B Al B B Al B B Al B B Al B B Al B B Al B B Al B B Al B B Al B B Al B B Al B B Al B B Al B B Al B B Al B B Al B B Al B B Al B B Al B B Al B B Al B B Al B B Al B B Al B B Al B B Al B B Al B", "substrate_atoms": 84, "positions_from_the_learned_potential_A": [[-8.0, 6.0, 6.71], [-6.0, 4.0, 6.71], [-8.0, 4.0, 8.65], [-6.0, 6.0, 8.69], [-8.0, 6.0, 10.68], [-6.0, 4.0, 10.68], [-7.98, 4.01, 12.71], [-5.98, 5.99, 12.69], [-8.05, 6.01, 14.74], [-5.98, 4.04, 14.69], [-7.88, 3.84, 16.75], [-6.22, 6.11, 16.74], [-8.0, 9.99, 6.71], [-6.0, 7.99, 6.71], [-8.0, 8.0, 8.65], [-6.0, 9.99, 8.69], [-8.0, 10.0, 10.68], [-6.0, 8.0, 10.68], [-7.98, 8.0, 12.66], [-5.98, 10.03, 12.67], [-7.97, 10.02, 14.64], [-6.01, 8.01, 14.62], [-7.99, 8.01, 16.66], [-5.97, 9.98, 16.73], [-4.0, 6.0, 6.71], [-2.0, 4.0, 6.71], [-4.0, 4.0, 8.65], [-2.0, 6.0, 8.69], [-4.0, 6.0, 10.68], [-2.0, 4.0, 10.68], [-3.99, 4.01, 12.71], [-2.0, 6.01, 12.71], [-4.02, 5.99, 14.78], [-1.99, 3.99, 14.69], [-3.61, 3.59, 16.81], [-2.16, 6.04, 16.8], [-4.0, 9.99, 6.71], [-2.0, 7.99, 6.71], [-4.0, 8.0, 8.65], [-2.0, 9.99, 8.69], [-4.0, 10.0, 10.68], [-2.0, 8.0, 10.68], [-3.99, 7.99, 12.7], [-1.99, 9.99, 12.68], [-3.98, 10.02, 14.66], [-2.01, 8.0, 14.72], [-4.06, 8.06, 16.61], [-5.89, 2.1, 16.72], [0.0, 2.0, 6.71], [-10.0, 4.0, 6.71], [-0.0, 0.0, 8.65], [-10.0, 6.0, 8.69], [0.0, 2.0, 10.68], [-10.0, 4.0, 10.68], [-7.99, 11.97, 12.66], [-9.96, 5.95, 12.65], [-0.01, 1.95, 14.5], [-9.96, 4.03, 14.8], [-7.94, 11.88, 16.7], [-10.39, 6.38, 16.64], [0.0, 6.0, 6.71], [-10.0, 7.99, 6.71], [-0.0, 4.0, 8.65], [2.0, 6.0, 8.69], [0.0, 6.0, 10.68], [-10.0, 8.0, 10.68], [-0.03, 4.02, 12.66], [1.97, 6.06, 12.66], [0.0, 5.97, 14.81], [2.0, 4.03, 14.5], [-0.32, 4.17, 16.9], [2.1, 5.75, 16.8], [-4.0, 2.0, 6.71], [2.0, 7.99, 6.71], [-0.0, 8.0, 8.65], [-2.0, 2.0, 8.69], [-4.0, 2.0, 10.68], [2.0, 8.0, 10.68], [-0.02, 7.98, 12.72], [-2.05, 1.97, 12.66], [-3.97, 1.98, 14.67], [1.98, 7.92, 14.78], [-0.12, 8.08, 16.66], [-1.69, 1.83, 16.71], [-6.37, 2.88, 29.13], [-1.53, 8.83, 28.99], [-3.58, 9.81, 28.62], [-4.56, 10.29, 27.24], [-6.28, 2.86, 26.9], [-1.28, 8.75, 26.6], [-2.27, 9.24, 25.26], [-4.4, 10.25, 24.91], [-6.09, 2.81, 24.57], [-7.06, 3.27, 23.22], [-2.08, 9.17, 22.9], [-4.22, 10.17, 22.58], [-4.75, 2.21, 21.23], [-6.88, 3.23, 20.9], [-1.92, 9.14, 20.56], [-2.93, 9.62, 19.24], [-4.52, 2.19, 18.83], [-6.74, 3.22, 18.56], [-9.48, 5.99, 29.13], [-8.64, 3.94, 28.99], [-10.69, 4.92, 28.62], [0.33, 1.4, 27.24], [-9.39, 5.97, 26.9], [-8.39, 3.87, 26.6], [-9.38, 4.35, 25.26], [0.49, 1.36, 24.91], [-9.2, 5.92, 24.57], [-10.17, 6.38, 23.22], [-9.19, 4.28, 22.91], [-11.33, 5.29, 22.56], [-7.87, 5.33, 21.23], [-9.99, 6.32, 20.9], [-9.02, 4.21, 20.61], [-9.99, 4.68, 19.29], [-7.68, 5.29, 18.81], [-9.76, 6.23, 18.67], [-3.7, 8.21, 29.13], [-2.86, 6.16, 28.99], [-4.92, 7.15, 28.62], [-5.89, 7.62, 27.24], [-3.62, 8.2, 26.9], [-2.61, 6.09, 26.6], [-3.6, 6.57, 25.26], [-5.73, 7.58, 24.91], [-3.42, 8.14, 24.57], [-4.39, 8.6, 23.22], [-3.41, 6.5, 22.9], [-5.56, 7.51, 22.58], [-2.08, 7.55, 21.22], [-4.23, 8.55, 20.9], [-3.24, 6.47, 20.59], [-4.25, 6.95, 19.29], [-1.86, 7.61, 18.78], [-4.06, 8.51, 18.65], [-6.81, 11.32, 29.13], [-5.97, 9.27, 28.99], [-8.03, 10.26, 28.62], [2.99, 6.73, 27.24], [-6.73, 11.31, 26.9], [-5.72, 9.2, 26.6], [-6.71, 9.68, 25.26], [3.15, 6.69, 24.91], [-6.53, 11.25, 24.57], [-7.5, 11.71, 23.22], [-6.53, 9.61, 22.91], [-8.67, 10.63, 22.56], [-5.2, 10.63, 21.24], [-7.33, 11.66, 20.89], [-6.37, 9.54, 20.57], [-7.36, 10.03, 19.26], [-4.94, 10.65, 18.9], [-7.11, 11.58, 18.6], [-1.93, 2.43, 29.13], [-1.08, 0.39, 28.99], [-3.14, 1.37, 28.62], [-4.12, 1.85, 27.24], [-1.84, 2.42, 26.9], [-0.83, 0.31, 26.6], [-1.82, 0.8, 25.26], [-3.96, 1.81, 24.91], [-1.64, 2.37, 24.57], [-2.62, 2.82, 23.22], [-1.63, 0.73, 22.89], [-3.77, 1.73, 22.57], [-0.3, 1.77, 21.21], [-2.42, 2.79, 20.87], [-1.45, 0.7, 20.53], [-2.48, 1.2, 19.22], [-0.01, 1.68, 18.71], [-2.35, 2.82, 18.58], [-5.04, 5.54, 29.13], [-4.19, 3.5, 28.99], [-6.25, 4.48, 28.62], [-7.23, 4.96, 27.24], [-4.95, 5.53, 26.9], [-3.94, 3.42, 26.6], [-4.93, 3.91, 25.26], [-7.07, 4.92, 24.91], [-4.75, 5.48, 24.57], [-5.73, 5.93, 23.22], [-4.74, 3.83, 22.91], [-6.89, 4.85, 22.57], [-3.41, 4.87, 21.22], [-5.57, 5.9, 20.91], [-4.59, 3.78, 20.6], [-5.58, 4.28, 19.29], [-3.27, 4.89, 18.87], [-5.35, 5.83, 18.69], [-8.15, 8.65, 29.13], [-7.3, 6.61, 28.99], [-9.36, 7.59, 28.62], [1.66, 4.07, 27.24], [-8.06, 8.64, 26.9], [-7.05, 6.53, 26.6], [-8.04, 7.02, 25.26], [1.82, 4.03, 24.91], [-7.86, 8.59, 24.57], [-8.84, 9.04, 23.22], [-7.86, 6.95, 22.9], [-10.0, 7.95, 22.56], [-6.53, 7.98, 21.24], [-8.66, 9.0, 20.88], [-7.68, 6.91, 20.56], [-8.66, 7.37, 19.22], [-6.28, 7.98, 18.7], [-8.47, 8.94, 18.56], [0.74, 7.76, 29.13], [1.58, 5.72, 28.99], [-0.47, 6.7, 28.62], [-1.45, 7.18, 27.24], [0.83, 7.75, 26.9], [1.83, 5.64, 26.6], [0.84, 6.13, 25.26], [-1.29, 7.14, 24.91], [1.02, 7.7, 24.57], [0.05, 8.15, 23.22], [1.03, 6.06, 22.9], [-1.11, 7.07, 22.56], [2.36, 7.11, 21.2], [0.22, 8.11, 20.89], [1.2, 6.01, 20.56], [0.22, 6.52, 19.26], [2.57, 7.14, 18.83], [0.38, 8.08, 18.67], [-0.59, 5.1, 29.13], [0.25, 3.05, 28.99], [-1.81, 4.04, 28.62], [-2.78, 4.51, 27.24], [-0.51, 5.09, 26.9], [0.5, 2.98, 26.6], [-0.49, 3.46, 25.26], [-2.62, 4.47, 24.91], [-0.31, 5.03, 24.57], [-1.28, 5.49, 23.22], [-0.3, 3.4, 22.89], [-2.43, 4.39, 22.56], [1.03, 4.43, 21.21], [-1.11, 5.45, 20.86], [-0.12, 3.33, 20.52], [-1.12, 3.85, 19.2], [1.26, 4.35, 18.84], [-0.91, 5.42, 18.58]], "relaxed_positions_A": [[-8.0, 6.0, 6.71], [-6.0, 4.0, 6.71], [-8.0, 4.0, 8.65], [-6.0, 6.0, 8.69], [-8.0, 6.0, 10.68], [-6.0, 4.0, 10.68], [-7.96, 4.01, 12.7], [-5.98, 5.99, 12.68], [-8.04, 6.02, 14.75], [-5.99, 4.05, 14.69], [-7.91, 3.82, 16.77], [-6.17, 6.1, 16.77], [-8.0, 9.99, 6.71], [-6.0, 7.99, 6.71], [-8.0, 8.0, 8.65], [-6.0, 9.99, 8.69], [-8.0, 10.0, 10.68], [-6.0, 8.0, 10.68], [-7.98, 8.0, 12.64], [-5.96, 10.04, 12.67], [-7.95, 10.01, 14.63], [-5.99, 8.0, 14.62], [-7.96, 8.05, 16.6], [-5.94, 9.92, 16.75], [-4.0, 6.0, 6.71], [-2.0, 4.0, 6.71], [-4.0, 4.0, 8.65], [-2.0, 6.0, 8.69], [-4.0, 6.0, 10.68], [-2.0, 4.0, 10.68], [-3.99, 4.02, 12.7], [-1.99, 6.02, 12.72], [-4.01, 5.98, 14.8], [-1.97, 4.0, 14.67], [-3.6, 3.63, 16.79], [-2.12, 5.97, 16.83], [-4.0, 9.99, 6.71], [-2.0, 7.99, 6.71], [-4.0, 8.0, 8.65], [-2.0, 9.99, 8.69], [-4.0, 10.0, 10.68], [-2.0, 8.0, 10.68], [-3.98, 7.98, 12.69], [-1.98, 9.99, 12.68], [-3.96, 10.03, 14.65], [-2.0, 8.0, 14.75], [-4.01, 8.08, 16.63], [-5.84, 2.15, 16.71], [0.0, 2.0, 6.71], [-10.0, 4.0, 6.71], [-0.0, 0.0, 8.65], [-10.0, 6.0, 8.69], [0.0, 2.0, 10.68], [-10.0, 4.0, 10.68], [-7.98, 11.97, 12.66], [-9.94, 5.93, 12.66], [0.01, 1.96, 14.48], [-9.94, 4.02, 14.85], [-7.9, 11.85, 16.73], [-10.31, 6.34, 16.65], [0.0, 6.0, 6.71], [-10.0, 7.99, 6.71], [-0.0, 4.0, 8.65], [2.0, 6.0, 8.69], [0.0, 6.0, 10.68], [-10.0, 8.0, 10.68], [-0.02, 4.02, 12.64], [1.98, 6.07, 12.66], [0.02, 6.0, 14.79], [2.0, 4.04, 14.51], [-0.19, 4.19, 16.82], [2.11, 5.78, 16.81], [-4.0, 2.0, 6.71], [2.0, 7.99, 6.71], [-0.0, 8.0, 8.65], [-2.0, 2.0, 8.69], [-4.0, 2.0, 10.68], [2.0, 8.0, 10.68], [-0.02, 7.98, 12.72], [-2.04, 1.96, 12.65], [-3.95, 1.99, 14.65], [2.04, 7.93, 14.78], [0.09, 8.09, 16.62], [-1.64, 1.89, 16.7], [-6.4, 2.85, 29.27], [-1.56, 8.8, 29.12], [-3.62, 9.79, 28.76], [-4.59, 10.27, 27.38], [-6.31, 2.84, 27.04], [-1.31, 8.73, 26.73], [-2.3, 9.21, 25.39], [-4.43, 10.22, 25.05], [-6.12, 2.79, 24.71], [-7.09, 3.24, 23.36], [-2.12, 9.14, 23.02], [-4.26, 10.15, 22.71], [-4.8, 2.19, 21.37], [-6.92, 3.22, 20.98], [-1.97, 9.11, 20.69], [-2.99, 9.62, 19.36], [-4.51, 2.27, 18.87], [-6.76, 3.19, 18.62], [-9.51, 5.96, 29.27], [-8.67, 3.92, 29.12], [-10.73, 4.9, 28.76], [0.3, 1.38, 27.38], [-9.42, 5.95, 27.04], [-8.42, 3.84, 26.73], [-9.41, 4.33, 25.39], [0.46, 1.34, 25.05], [-9.23, 5.9, 24.71], [-10.2, 6.35, 23.36], [-9.23, 4.26, 23.03], [-11.37, 5.27, 22.7], [-7.92, 5.32, 21.37], [-10.04, 6.32, 20.96], [-9.06, 4.2, 20.73], [-10.04, 4.69, 19.39], [-7.68, 5.3, 18.8], [-9.77, 6.22, 18.72], [-3.73, 8.19, 29.27], [-2.89, 6.14, 29.12], [-4.95, 7.12, 28.76], [-5.92, 7.6, 27.38], [-3.65, 8.17, 27.04], [-2.64, 6.06, 26.73], [-3.63, 6.55, 25.39], [-5.76, 7.56, 25.05], [-3.45, 8.12, 24.71], [-4.43, 8.57, 23.36], [-3.44, 6.48, 23.02], [-5.6, 7.49, 22.71], [-2.14, 7.53, 21.37], [-4.26, 8.53, 20.97], [-3.29, 6.44, 20.71], [-4.31, 6.94, 19.39], [-1.89, 7.96, 18.25], [-4.06, 8.48, 18.7], [-6.84, 11.3, 29.27], [-6.0, 9.25, 29.12], [-8.06, 10.23, 28.76], [2.96, 6.71, 27.38], [-6.76, 11.28, 27.04], [-5.75, 9.17, 26.73], [-6.74, 9.66, 25.39], [3.12, 6.67, 25.05], [-6.56, 11.23, 24.71], [-7.54, 11.68, 23.36], [-6.57, 9.59, 23.02], [-8.7, 10.6, 22.69], [-5.24, 10.63, 21.37], [-7.38, 11.66, 20.97], [-6.4, 9.53, 20.68], [-7.39, 10.03, 19.35], [-4.99, 10.67, 18.92], [-7.16, 11.59, 18.69], [-1.96, 2.41, 29.27], [-1.11, 0.36, 29.12], [-3.17, 1.35, 28.76], [-4.15, 1.82, 27.38], [-1.87, 2.4, 27.04], [-0.87, 0.29, 26.73], [-1.86, 0.77, 25.39], [-3.99, 1.78, 25.05], [-1.67, 2.34, 24.71], [-2.65, 2.8, 23.36], [-1.68, 0.71, 23.01], [-3.81, 1.7, 22.7], [-0.35, 1.76, 21.35], [-2.45, 2.77, 20.95], [-1.51, 0.68, 20.65], [-2.55, 1.19, 19.33], [-0.01, 1.71, 18.67], [-2.34, 2.79, 18.62], [-5.07, 5.52, 29.27], [-4.22, 3.47, 29.12], [-6.28, 4.46, 28.76], [-7.26, 4.93, 27.38], [-4.98, 5.51, 27.04], [-3.98, 3.4, 26.73], [-4.97, 3.88, 25.39], [-7.1, 4.89, 25.05], [-4.78, 5.45, 24.71], [-5.76, 5.91, 23.36], [-4.78, 3.81, 23.02], [-6.93, 4.83, 22.7], [-3.46, 4.85, 21.36], [-5.63, 5.9, 20.97], [-4.64, 3.76, 20.71], [-5.63, 4.26, 19.38], [-3.26, 4.93, 18.88], [-5.37, 5.81, 18.75], [-8.18, 8.63, 29.27], [-7.33, 6.58, 29.12], [-9.39, 7.57, 28.76], [1.63, 4.05, 27.38], [-8.09, 8.62, 27.04], [-7.09, 6.51, 26.73], [-8.08, 6.99, 25.39], [1.79, 4.0, 25.05], [-7.89, 8.56, 24.71], [-8.87, 9.02, 23.36], [-7.9, 6.94, 23.02], [-10.03, 7.92, 22.69], [-6.58, 7.97, 21.38], [-8.69, 8.99, 20.94], [-7.72, 6.89, 20.68], [-8.7, 7.38, 19.31], [-6.31, 7.99, 18.65], [-8.47, 8.93, 18.6], [0.71, 7.74, 29.27], [1.55, 5.69, 29.12], [-0.51, 6.68, 28.76], [-1.48, 7.16, 27.38], [0.79, 7.73, 27.04], [1.8, 5.62, 26.73], [0.81, 6.1, 25.39], [-1.32, 7.11, 25.05], [0.99, 7.67, 24.71], [0.02, 8.13, 23.36], [0.99, 6.04, 23.01], [-1.15, 7.04, 22.71], [2.32, 7.09, 21.34], [0.13, 8.09, 20.95], [1.17, 5.99, 20.68], [0.17, 6.49, 19.36], [2.53, 7.19, 18.83], [0.33, 8.05, 18.72], [-0.62, 5.08, 29.27], [0.22, 3.03, 29.12], [-1.84, 4.01, 28.76], [-2.81, 4.49, 27.38], [-0.54, 5.06, 27.04], [0.47, 2.95, 26.73], [-0.52, 3.44, 25.39], [-2.65, 4.45, 25.05], [-0.34, 5.01, 24.71], [-1.32, 5.46, 23.36], [-0.35, 3.38, 23.01], [-2.47, 4.37, 22.69], [0.99, 4.41, 21.34], [-1.15, 5.47, 20.89], [-0.17, 3.32, 20.65], [-1.14, 3.82, 19.29], [1.24, 4.39, 18.86], [-0.88, 5.37, 18.62]], "largest_force_eV_per_A": 0.072}, "run_times": ["structure search with the learned potential PET-MAD and D3 (246 atoms): 706 s on 16 vCPUs (AMD EPYC).", "r²SCAN+rVV10 relaxation of a slab in our DFT code, 5 runs (84 to 246 atoms): 57 to 1,290 s each on 16 vCPUs (AMD EPYC, Intel Xeon).", "r²SCAN+rVV10 single point of a slab in our DFT code, 2 runs (246 atoms): 299 to 367 s each on 60 vCPUs (Intel Xeon).", "r²SCAN+rVV10 single point of a slab in our DFT code, 3 runs (84 to 162 atoms): 79 to 103 s each on 16 vCPUs (AMD EPYC)."]}